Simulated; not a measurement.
{"formula": "YScRh2", "space_group": "Fm-3m", "property": "orbital make-up of the electronic states", "method": {"name": "r²SCAN, with Löwdin's projections of the states", "program": "our DFT code", "known_error": "In our tests on 61 crystals, our DFT code and VASP agreed within 0.05 eV on a centre and 1 point on a share nine times in ten, but another choice of orbitals often changes a share by 10 to 60% of itself, and typically moves a centre by 0.1 eV, or by 0.3 for an early metal's d and 0.7 for a metal's p."}, "notes": ["Our DFT code projects the states on free atoms' orbitals, made orthogonal by Löwdin's method, and our own script averages over energy, so counts and shares are approximate.", "A shell's centre is the mean energy of the middle 80% of its filled states, over all its element's atoms, and its marks are the means around their 10% and 90% points. Its count includes its share of the bonds, so a formally empty shell has one too.", "Energies are from the Fermi level, and states are counted down to −12 eV, or −17 for Y 4d and Sc 3d. A shell may have gaps between its marks, so its centre is a mean and needn't be a level. Weight in a distant band can pull a mark far out, and the centre too.", "Densities of states are of both spins, and are converged to about 5%, except beside narrow peaks and in dips. Those at the Fermi level are averaged over about 0.1 eV, so beside a steep edge they take in its tail.", "The rest of the states lies in shells that aren't named, such as most elements' outer s, or in no orbital, as between the atoms. Most metals' empty p shells aren't projected on, so their neighbours' counts and shares take in part of that weight.", "The d shells of Y and Sc are wide enough to take in part of the neighbours' states, so their weight in the filled states and at the Fermi level can be too high."], "structure": {"cell": {"a": 6.635}, "sites": [["Y", "4a", 0, 0, 0], ["Sc", "4b", 0.5, 0.5, 0.5], ["Rh", "8c", 0.25, 0.25, 0.25]], "relaxed_in": "r²SCAN", "starting_structure": "a calculated one from the Alexandria database"}, "values": {"filled_shells": {"Y 4d": {"electrons_per_atom": 2.1, "centre_eV": -2.82, "lower_mark_eV": -4.1, "upper_mark_eV": -0.8}, "Sc 3d": {"electrons_per_atom": 1.7, "centre_eV": -2.48, "lower_mark_eV": -3.9, "upper_mark_eV": -0.7}, "Rh 4d": {"electrons_per_atom": 8.4, "centre_eV": -2.71, "lower_mark_eV": -3.8, "upper_mark_eV": -1.6}}, "states_at_the_fermi_level_per_eV_per_atom": 0.35, "mean_states_per_eV_per_atom_in_ranges_from_the_fermi_level": {"−1.5 to 0 eV": 0.42, "−0.3 to 0 eV": 0.31, "0 to 0.3 eV": 0.47, "0 to 1.5 eV": 0.75}, "shares_at_the_fermi_level_percent": {"Rh 4d": 45, "Sc 3d": 18, "Y 4d": 18, "the rest": 19}, "states_at_the_fermi_level_per_eV_per_atom_of_its_element": {"Y 4d": 0.25, "Sc 3d": 0.26, "Rh 4d": 0.32}}, "ground_state": {"method": "r²SCAN", "program": "our DFT code", "energy_above_hull_meV_per_atom": 42, "magnetic_order": "none"}, "notes_on_the_results": {"notes": ["Within 1.5 eV of the Fermi level the density of states, per eV and atom and averaged over about 0.1 eV, is highest (1.17) at the upper end of that range. Within 1.5 eV of the Fermi level it is lowest (0.29) at −0.20 eV."]}, "run_times": {"this_property": ["Our DFT code, r²SCAN single point with density of states (4 atoms, 9×9×9 k-mesh, 17×17×17 k-mesh for the density of states): 20 s on 4 vCPUs (Intel Xeon)."]}}